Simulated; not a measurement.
{"material": "Al(001) on ScB₂(10−11) (aluminium diboride structure)", "family": "metal films on borides", "design": {"metal": "Al(001)", "substrate": "ScB2(10-11)"}, "interface": "Al(001) on ScB₂(10−11) (aluminium diboride structure)", "metal_structure": "fcc", "model": "A clean film on a clean face, at 0 K. It is strained to a common cell with at least six of its atoms to a layer, and never to a smaller one or a multiple of that, even where the two lattices match, so it usually meets the face at many different sites. The work of adhesion is the work to part them, or twice the metal's surface energy if that is less. The contact angle follows from it by the Young–Dupré equation.", "method": "r²SCAN+rVV10 with PAW at 450 eV, in the DFT code. The learned potential PET-MAD searched for the face's reconstruction and the film's placing, and DFT relaxed the lowest that it found, with the ceramic's lower half held and the film's outer layers rigid. There is no dipole correction. Each material's crystal and surface energy, and an insulator's band edges, were calculated once beforehand, and aren't among this design's timed runs.", "check_against_measurements": {"summary": "The work of adhesion was compared with published wetting, mostly read at second hand (Samsonov 1973, Passerone 2006 and 2007, and others). Nearly all is of liquid drops, whose works were divided by 0.78, the median ratio of the liquids' measured tensions to the calculated surface energies. On 18 pairs, changes were 1.21 J/m² off, against 1.36 for predicting none. All 18 were calculated to wet fully, though 13 were measured at over 90°, perhaps on oxidised faces. Each value is then twice the metal's surface energy, whatever the substrate. With one disputed pair, Cu on TiB₂, the method is no better than predicting no change. The height is unchecked. Those pairs are all on TiB₂, ZrB₂ and HfB₂, so the other borides are unchecked, as are films of Sb, Bi and compounds.", "properties": {"work of adhesion": {"bar": "missed, with an error in a change of 1.21 J/m² where at most 0.45 was allowed, and 55% of signs right where 80% were needed", "least_change_taken_as_resolved": "1.3 J/m²"}}}, "caution": "Some of these results are doubtful; see the notes after them.", "work_of_adhesion_J_per_m2": 2.39, "work_to_part_J_per_m2": 2.69, "work_to_part_before_sides_relax_J_per_m2": 3.45, "work_to_part_by_PET_MAD_J_per_m2": 2.49, "given_back_as_sides_relax_J_per_m2": {"film": 0.5, "ceramic": 0.27}, "contact_angle_degrees": 0, "metal_surface_energy_J_per_m2": 1.2, "ceramic_surface_energy_mean_of_both_faces_J_per_m2": 2.68, "first_layer_above_highest_ceramic_atom_angstrom": 1.75, "first_layer_to_nearest_ceramic_atom": {"Al–B": {"least_angstrom": 2.15, "mean_angstrom": 2.31, "film_atoms": 11, "film_atoms_near_the_least": 10, "near_means_within_angstrom": 0.35}, "Al–Sc": {"least_angstrom": 2.81, "mean_angstrom": 2.9, "film_atoms": 11, "film_atoms_near_the_least": 11, "near_means_within_angstrom": 0.35}}, "in_the_top_angstrom_of_a_cell_of_the_bare_face": "2 B and 1 Sc", "area_angstrom2": 83.7, "film_principal_strains": [0.0169, -0.0591], "angle_as_laid_between_film_shortest_in_plane_bond_and_face_shortest_repeat_degrees": 26.6, "k_mesh": [4, 2, 1], "crystals": ["ScB₂ is indexed in P6/mmm, with a = 3.139 Å, c = 3.518 Å, as DFT relaxed it. It started from the Crystallography Open Database's entry 1510831, which PET-MAD relaxed first."], "structure_relaxed_by_PET_MAD": {"cell_angstrom": [[2.09, -5.921, 0.0], [13.1, 2.96, 0.0], [0.0, 0.0, 26.203]], "elements": ["B", "B", "B", "B", "B", "B", "Sc", "Sc", "Sc", "Sc", "Sc", "Sc", "B", "B", "B", "B", "B", "B", "B", "B", "B", "B", "B", "B", "Sc", "Sc", "Sc", "Sc", "Sc", "Sc", "B", "B", "B", "B", "B", "B", "B", "B", "B", "B", "B", "B", "Sc", "Sc", "Sc", "Sc", "Sc", "Sc", "B", "B", "B", "B", "B", "B", "B", "B", "B", "B", "B", "B", "Sc", "Sc", "Sc", "Sc", "Sc", "Sc", "B", "B", "B", "B", "B", "B", "Al", "Al", "Al", "Al", "Al", "Al", "Al", "Al", "Al", "Al", "Al", "Al", "Al", "Al", "Al", "Al", "Al", "Al", "Al", "Al", "Al", "Al", "Al", "Al", "Al", "Al", "Al", "Al", "Al", "Al", "Al", "Al", "Al", "Al", "Al", "Al", "Al", "Al", "Al", "Al", "Al", "Al", "Al", "Al"], "positions_angstrom": [[6.484, -2.703, 5.5], [1.769, -2.703, 5.5], [10.154, 0.257, 5.5], [5.439, 0.257, 5.5], [2.814, -5.664, 5.5], [11.199, -2.703, 5.5], [8.894, -1.853, 5.573], [4.179, -1.853, 5.573], [12.563, 1.108, 5.573], [7.848, 1.108, 5.573], [5.224, -4.813, 5.573], [13.609, -1.853, 5.573], [6.506, -1.031, 5.987], [1.791, -1.031, 5.987], [10.175, 1.929, 5.987], [7.551, -3.991, 5.987], [2.836, -3.991, 5.987], [11.221, -1.031, 5.987], [7.622, -0.637, 7.416], [2.906, -0.637, 7.416], [11.291, 2.323, 7.416], [8.667, -3.598, 7.416], [3.952, -3.598, 7.416], [12.336, -0.637, 7.416], [6.275, -2.778, 7.844], [1.56, -2.778, 7.844], [9.945, 0.182, 7.844], [5.23, 0.182, 7.844], [2.605, -5.739, 7.844], [10.99, -2.778, 7.844], [8.629, -1.948, 8.146], [3.914, -1.948, 8.146], [12.298, 1.013, 8.146], [7.583, 1.013, 8.146], [4.959, -4.908, 8.146], [13.344, -1.948, 8.146], [9.658, -1.588, 9.609], [4.942, -1.584, 9.608], [13.324, 1.375, 9.607], [8.614, 1.372, 9.615], [5.987, -4.544, 9.608], [14.37, -1.586, 9.606], [7.299, -0.751, 9.962], [2.587, -0.747, 9.942], [10.978, 2.207, 9.951], [8.344, -3.712, 9.963], [3.628, -3.708, 9.933], [12.022, -0.751, 9.951], [5.967, -2.887, 10.322], [1.25, -2.882, 10.31], [9.645, 0.072, 10.324], [4.924, 0.074, 10.318], [2.299, -5.851, 10.311], [10.692, -2.895, 10.322], [6.987, -2.526, 11.767], [2.31, -2.506, 11.704], [10.71, 0.442, 11.742], [5.966, 0.438, 11.735], [3.352, -5.464, 11.699], [11.755, -2.52, 11.724], [9.394, -1.682, 12.107], [4.64, -1.673, 12.121], [13.078, 1.285, 12.16], [8.333, 1.264, 12.156], [5.692, -4.65, 12.114], [14.105, -1.684, 12.129], [6.982, -0.871, 12.463], [2.295, -0.842, 12.436], [10.697, 2.091, 12.436], [8.027, -3.821, 12.48], [3.338, -3.789, 12.357], [11.737, -0.86, 12.449], [6.585, -2.703, 14.008], [3.403, -0.381, 14.55], [3.25, -5.276, 13.921], [9.17, -3.297, 14.409], [8.184, -0.642, 14.451], [7.879, -5.562, 13.97], [12.927, -0.47, 14.491], [10.497, 0.41, 14.021], [11.606, -2.654, 13.95], [15.377, 0.3, 13.948], [14.117, -3.396, 14.579], [5.183, -3.854, 16.368], [3.147, -2.108, 16.574], [1.258, -0.107, 16.576], [8.817, -3.627, 16.859], [6.894, -1.677, 16.613], [4.921, 0.128, 16.712], [12.527, -3.324, 16.645], [10.693, -1.398, 16.427], [8.748, 0.45, 16.736], [14.442, -1.208, 16.631], [12.476, 0.778, 16.737], [5.008, -1.861, 18.709], [3.057, 0.023, 18.709], [3.197, -4.013, 18.709], [8.771, -1.592, 18.709], [6.82, 0.292, 18.709], [6.959, -3.744, 18.709], [12.534, -1.322, 18.709], [10.583, 0.562, 18.709], [10.722, -3.475, 18.709], [14.345, 0.831, 18.709], [14.485, -3.206, 18.709], [5.078, -3.879, 20.703], [3.127, -1.995, 20.703], [1.176, -0.111, 20.703], [8.841, -3.61, 20.703], [6.89, -1.726, 20.703], [4.939, 0.158, 20.703], [12.604, -3.341, 20.703], [10.652, -1.457, 20.703], [8.701, 0.427, 20.703], [14.415, -1.188, 20.703], [12.464, 0.696, 20.703]]}, "structure_relaxed_by_DFT": {"cell_angstrom": [[2.09, -5.921, 0.0], [13.1, 2.96, 0.0], [0.0, 0.0, 26.203]], "elements": ["B", "B", "B", "B", "B", "B", "Sc", "Sc", "Sc", "Sc", "Sc", "Sc", "B", "B", "B", "B", "B", "B", "B", "B", "B", "B", "B", "B", "Sc", "Sc", "Sc", "Sc", "Sc", "Sc", "B", "B", "B", "B", "B", "B", "B", "B", "B", "B", "B", "B", "Sc", "Sc", "Sc", "Sc", "Sc", "Sc", "B", "B", "B", "B", "B", "B", "B", "B", "B", "B", "B", "B", "Sc", "Sc", "Sc", "Sc", "Sc", "Sc", "B", "B", "B", "B", "B", "B", "Al", "Al", "Al", "Al", "Al", "Al", "Al", "Al", "Al", "Al", "Al", "Al", "Al", "Al", "Al", "Al", "Al", "Al", "Al", "Al", "Al", "Al", "Al", "Al", "Al", "Al", "Al", "Al", "Al", "Al", "Al", "Al", "Al", "Al", "Al", "Al", "Al", "Al", "Al", "Al", "Al", "Al", "Al", "Al"], "positions_angstrom": [[6.484, -2.703, 5.5], [1.769, -2.703, 5.5], [10.154, 0.257, 5.5], [5.439, 0.257, 5.5], [2.814, -5.664, 5.5], [11.199, -2.703, 5.5], [8.894, -1.853, 5.573], [4.179, -1.853, 5.573], [12.563, 1.108, 5.573], [7.848, 1.108, 5.573], [5.224, -4.813, 5.573], [13.609, -1.853, 5.573], [6.506, -1.031, 5.987], [1.791, -1.031, 5.987], [10.175, 1.929, 5.987], [7.551, -3.991, 5.987], [2.836, -3.991, 5.987], [11.221, -1.031, 5.987], [7.622, -0.637, 7.416], [2.906, -0.637, 7.416], [11.291, 2.323, 7.416], [8.667, -3.598, 7.416], [3.952, -3.598, 7.416], [12.336, -0.637, 7.416], [6.275, -2.778, 7.844], [1.56, -2.778, 7.844], [9.945, 0.182, 7.844], [5.23, 0.182, 7.844], [2.605, -5.739, 7.844], [10.99, -2.778, 7.844], [8.629, -1.948, 8.146], [3.914, -1.948, 8.146], [12.298, 1.013, 8.146], [7.583, 1.013, 8.146], [4.959, -4.908, 8.146], [13.344, -1.948, 8.146], [9.662, -1.586, 9.606], [4.947, -1.58, 9.601], [13.331, 1.378, 9.603], [8.622, 1.377, 9.607], [5.992, -4.542, 9.602], [14.377, -1.581, 9.605], [7.314, -0.749, 9.941], [2.601, -0.742, 9.93], [10.992, 2.211, 9.93], [8.358, -3.708, 9.939], [3.65, -3.703, 9.914], [12.035, -0.747, 9.934], [5.985, -2.88, 10.302], [1.266, -2.873, 10.301], [9.659, 0.077, 10.31], [4.934, 0.08, 10.302], [2.315, -5.847, 10.301], [10.704, -2.89, 10.31], [7.01, -2.52, 11.719], [2.328, -2.498, 11.672], [10.722, 0.446, 11.7], [5.985, 0.449, 11.692], [3.373, -5.46, 11.671], [11.763, -2.515, 11.695], [9.405, -1.68, 12.092], [4.665, -1.671, 12.097], [13.088, 1.292, 12.136], [8.352, 1.27, 12.132], [5.714, -4.641, 12.097], [14.122, -1.682, 12.116], [7.008, -0.86, 12.41], [2.327, -0.832, 12.404], [10.724, 2.098, 12.387], [8.055, -3.814, 12.414], [3.365, -3.785, 12.313], [11.764, -0.853, 12.403], [6.591, -2.702, 13.98], [3.406, -0.362, 14.525], [3.253, -5.252, 13.887], [9.198, -3.298, 14.374], [8.186, -0.622, 14.4], [7.879, -5.551, 13.906], [12.935, -0.45, 14.427], [10.5, 0.415, 13.942], [11.625, -2.65, 13.911], [15.394, 0.291, 13.912], [14.145, -3.408, 14.543], [5.18, -3.858, 16.368], [3.158, -2.074, 16.562], [1.2, -0.1, 16.568], [8.83, -3.632, 16.816], [6.916, -1.678, 16.574], [4.952, 0.144, 16.657], [12.559, -3.288, 16.617], [10.614, -1.454, 16.359], [8.765, 0.478, 16.677], [14.449, -1.168, 16.556], [12.436, 0.737, 16.691], [5.018, -1.848, 18.645], [3.068, 0.036, 18.645], [3.207, -4.001, 18.645], [8.781, -1.579, 18.645], [6.83, 0.305, 18.645], [6.97, -3.732, 18.645], [12.544, -1.31, 18.645], [10.593, 0.574, 18.645], [10.732, -3.463, 18.645], [14.356, 0.843, 18.645], [14.495, -3.194, 18.645], [5.088, -3.866, 20.64], [3.137, -1.983, 20.64], [1.186, -0.099, 20.64], [8.851, -3.597, 20.64], [6.9, -1.714, 20.64], [4.949, 0.17, 20.64], [12.614, -3.328, 20.64], [10.662, -1.444, 20.64], [8.712, 0.44, 20.64], [14.425, -1.175, 20.64], [12.474, 0.709, 20.64]]}, "work_of_adhesion_is_capped": "The calculated work to part is larger than the metal's own work of cohesion, so the work of adhesion is the latter. The work to part is the interface's, and a margin of under about 0.1 J/m² doesn't settle which would break first.", "notes_on_the_results": {"warnings": ["The first layer's atoms have moved sideways against one another by 1.0 Å in rms, so that layer has turned or rearranged under the rest of the film, and the results are for that structure. In PET-MAD this placing takes 2.49 J/m² to part, against a median of 2.46 for all 16."]}, "run_times": ["search of a film's placings with PET-MAD (116 atoms): 176 s on 16 vCPUs (AMD EPYC).", "r²SCAN+rVV10 relaxation of a slab, 6 runs (44 to 116 atoms): 34 to 571 s each on 16 vCPUs (AMD EPYC, Intel Xeon)."]}